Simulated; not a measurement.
{"title": "On ZnF₂(110), one Zn atom takes 1 tfac in exchange for the surface's halide", "sort": "ligand exchange", "process": "A model of a step in thermal atomic layer etching. Materials and reagents are varied systematically, so this pair needn't be a known or workable etch.", "surface": "ZnF₂(110). The reacting atom is one of the top Zn atoms, chosen for its low coordination. It starts with 5 F as neighbours, of which no F is terminal.", "notation": "Each energy is that of its equation's right side less the left, so it's negative where energy is released. What isn't in square brackets is a gas. tfac is trifluoroacetylacetonate.", "series": [{"series": "On fluorides and fluorinated surfaces, a metal atom takes 1 tfac in exchange for the surface's halide", "what_changes": "the surface", "here": "ZnF₂(110)"}, {"series": "On ZnF₂(110), one Zn atom takes 1 of an anionic ligand in exchange for the surface's halide", "what_changes": "the ligand", "here": "tfac"}, {"series": "On ZnF₂(110), one Zn atom takes one tfac after another", "what_changes": "their number", "here": 1}], "method": {"slab": "The slab was cut from the crystal, at r²SCAN+rVV10's lattice, as a stoichiometric and nonpolar one whose ending the learned potential PET-MAD chose. Both its sides were relaxed in r²SCAN+rVV10 before its lowest atoms were held. For this record DFT relaxed all but the 40 held atoms of the slab's 144 (Zn₄₈F₉₆), in a periodic cell of 13.24 by 14.13 Å at 62° (1.65 nm²) that is 30 Å high.", "dft": "Plane-wave PAW DFT in our DFT code, with a cutoff of 570 eV (around which the plane waves fade out), the Γ point alone, Gaussian smearing of 0.02 eV and a dipole correction. Each gas is one molecule in a box, at the same cutoff. Structures were converged on r²SCAN+rVV10's own forces, to 0.03 eV/Å unless a doubt says otherwise, by our optimiser, in which a learned potential only chooses the next point. Each energy is then a single point with a search for lower electronic states, magnetic ones included. The values in HSE06-D3(BJ), rev-vdW-DF2, RPBE and ωB97M-V are such single points on r²SCAN+rVV10's structures, and not those methods' own minima or saddles. RPBE has no dispersion term, so can put a state that dispersion binds, as it does a large adsorbed molecule, far too high.", "search": "Each changed surface was searched with the potential PET-MAD-S 1.6, learned from r²SCAN without spin, with D3(BJ) added, in 144 to 624 relaxations from random starts, short hot dynamics, ligands placed anew and hops of anions. Only forms in which every ligand is whole and bonded to the reacting atom, and no other metal atom has moved by over 1.6 Å, were counted. Those counts include a deeper search, from new starts and with more moves of anions, for the surface without its Zn atom and 2 F. The vacancy was also searched without the limit on moves. More starts were then made from these states' forms and their relatives' (with other ligands, or more or fewer, on this slab or a like one), and most were first relaxed and ranked with a second learned potential. Such a start led DFT to the given form of [the surface with 1 tfac on its Zn atom and 1 F fewer]. This record's counts and times leave out that ranking, and the starts that weren't kept. Molecules' shapes and spins were searched with the learned potential OrbMol-v2. DFT relaxed the lowest one or few of each, and its own lowest is given. A lower form may exist.", "crystal": "The bulk crystal is ZnF₂ in the space group P4_2/mnm, relaxed in r²SCAN+rVV10, with a 5×5×7 mesh of k-points."}, "known_errors": ["This sort missed our check against the temperatures at which chlorosilanes and TiCl₄ begin to etch fluoride powders, which tests only an order. Over 17 cases, the energy of an atom's whole removal from one flat face in r²SCAN+rVV10 put 28 of 38 like pairs (74%) in the measured order, where the mark was 75% and chance gives 50%. Those cases rest on seven slabs, and no other ligand or sort of surface was tested.", "A search with twice the effort and another seed led DFT to a form of one of the changed surfaces over 0.1 eV lower in 11 of 46 repeated cases (by up to 1.33 eV). Those repeats were made without any deeper search. On halides, slabs with 1.5 to 2.1 times the atoms changed 12 cases' energies by 0.076 eV on average (2.1% of their mean size), and by at most 0.22. VASP, on the same structures and where it found the same total moments, changed 26 cases' energies by 0.035 eV on average (1.3% of their mean size), and by at most 0.18. A finer k-mesh changed 24 cases' energies by 0.007 eV on average (0.2% of their mean size), and by at most 0.08.", "With two or more ligands on the atom, one search alone can miss a far lower form. ", "Molecules and crystals passed our check of the changes between like cases, against measured or tabulated enthalpies, which include the vibrations that these energies lack. r²SCAN+rVV10's mean errors, with their shares of the enthalpies' mean size, were 0.17 eV (5%) for 19 sublimations of halides, 0.10 eV (9%) for 13 gaseous dimers and adducts, 0.31 eV (33%) for 9 gas reactions that each exchange two to four F for Cl (half of it from InF₃ alone) and 0.33 eV (35%) for 4 reactions that form gaseous acetylacetonates. In the first two groups its values mostly lie above the enthalpies. On r²SCAN+rVV10's structures the four shares were 4, 8, 50 and 52% in HSE06-D3(BJ); 11, 10, 39 and 46% in rev-vdW-DF2; 43, 42, 41 and 53% in RPBE; 4, 5, 35 and 24% in ωB97M-V.", "Energies are electronic ones, extrapolated to no smearing, with no zero-point, thermal or entropy terms and no spin–orbit coupling. They hold for this slab and coverage, and the slab's size wasn't varied for this case.", "These are differences between minima. No barrier was calculated, nor any decomposition of the ligands, and each gas is the one written molecule, though some would condense or form larger ones."], "values": [{"quantity": "energy to take up the last ligand from its acid", "definition": "[the starting surface] + Htfac → [the surface with 1 tfac on its Zn atom and 1 F fewer] + HF", "eV": {"r²SCAN+rVV10": -0.54, "HSE06-D3(BJ)": -0.44, "rev-vdW-DF2": -0.26, "RPBE": 0.6, "ωB97M-V": -0.59}, "agreement": "The 4 methods with dispersion agree on the sign, and span 0.33 eV, or 61% of r²SCAN+rVV10's value. RPBE, without dispersion, has the opposite sign to r²SCAN+rVV10."}, {"quantity": "energy for the atom to leave with its ligands", "definition": "[the surface with 1 tfac on its Zn atom and 1 F fewer] → [the surface without its Zn atom and 2 F] + ZnF(tfac)", "eV": {"r²SCAN+rVV10": 4.07, "HSE06-D3(BJ)": 3.51, "rev-vdW-DF2": 3.02, "RPBE": 1.02, "ωB97M-V": 3.9}, "agreement": "The 4 methods with dispersion agree on the sign, and span 1.05 eV, or 26% of r²SCAN+rVV10's value. RPBE, without dispersion, has the same sign as r²SCAN+rVV10."}, {"quantity": "energy for the atom to leave as its plain halide", "definition": "[the starting surface] → [the surface without its Zn atom and 2 F] + ZnF₂", "eV": {"r²SCAN+rVV10": 4.03, "HSE06-D3(BJ)": 3.59, "rev-vdW-DF2": 3.09, "RPBE": 1.83, "ωB97M-V": 3.85}, "agreement": "The 4 methods with dispersion agree on the sign, and span 0.94 eV, or 23% of r²SCAN+rVV10's value. RPBE, without dispersion, has the same sign as r²SCAN+rVV10."}, {"quantity": "energy of the whole removal from this site", "definition": "[the starting surface] + Htfac → [the surface without its Zn atom and 2 F] + ZnF(tfac) + HF", "eV": {"r²SCAN+rVV10": 3.53, "HSE06-D3(BJ)": 3.08, "rev-vdW-DF2": 2.76, "RPBE": 1.61, "ωB97M-V": 3.31}, "agreement": "The 4 methods with dispersion agree on the sign, and span 0.77 eV, or 22% of r²SCAN+rVV10's value. RPBE, without dispersion, has the same sign as r²SCAN+rVV10."}, {"quantity": "energy of the vacancy's healing", "definition": "[the surface without its Zn atom and 2 F] → [the surface without its Zn atom and 2 F, with its other metal atoms free to change sites]", "eV": {"HSE06-D3(BJ)": -0.65, "rev-vdW-DF2": -0.64, "RPBE": -0.57, "ωB97M-V": -0.68}}, {"quantity": "energy of the whole removal from the bulk crystal", "definition": "[one Zn atom's share of the bulk crystal] + Htfac → ZnF(tfac) + HF", "eV": {"r²SCAN+rVV10": 2.36, "HSE06-D3(BJ)": 2.07, "rev-vdW-DF2": 1.84, "RPBE": 1.06, "ωB97M-V": 2.18}, "agreement": "The 4 methods with dispersion agree on the sign, and span 0.52 eV, or 22% of r²SCAN+rVV10's value. RPBE, without dispersion, has the same sign as r²SCAN+rVV10."}], "notes": ["The energies of leaving and removal are to the vacancy at the atom's own site. Adding the energy of healing gives them once its neighbours have moved."], "states": {"about": "All of these are r²SCAN+rVV10's, unless a key names another method. An atom's number is its place in the cell, and a bonded neighbour is any atom within about 1.3 times the sum of the covalent radii. A slab's gap and edges are those of the whole thin slab at its k-points, surface states and underside included, so they aren't the material's own. Where a molecule has no bound empty level, its LUMO is a state of its box. The dipole is the whole cell's, and is positive where its positive end is on top. Numbers differ from state to state. Positions are those of the reacting atom, its ligands and their bonded neighbours, or of the atoms around a vacancy, with the vacuum along +z.", "each": [{"state": "the starting surface", "formula": "Zn₄₈F₉₆", "bonded_neighbours_Å": {"Zn43": "F87 1.96, F100 2.00, F120 2.00, F97 2.00, F123 2.00"}, "bonds_that_tie_it_to_the_surface_Å": {"Zn43": [1.96, 2.0, 2.0, 2.0, 2.0]}, "bader_charges_e": {"Zn43": 1.52}, "gap_eV": {"r²SCAN+rVV10": 3.79, "HSE06-D3(BJ)": 5.55}, "band_edges_from_the_vacuum_eV": {"r²SCAN+rVV10": {"highest_filled": -8.34, "lowest_empty": -4.55}, "HSE06-D3(BJ)": {"highest_filled": -9.63, "lowest_empty": -4.08}}, "dipole_e_Å": -0.05, "positions_Å": "Zn43 9.98 6.24 13.81; F87 9.83 6.24 11.85; F97 11.22 4.68 13.87; F100 11.22 7.80 13.88; F120 8.77 4.68 14.12; F123 8.77 7.80 14.12"}, {"state": "the surface with 1 tfac on its Zn atom and 1 F fewer", "formula": "Zn₄₈C₅H₄O₂F₉₈", "other_starts_relaxed_by_dft_lie_higher_by_eV": [0.12, 0.53, 0.59, 0.65], "bonded_neighbours_Å": {"Zn43": "O153 1.96, F87 2.05, F120 2.06, F100 2.06, F97 2.06, F123 2.06"}, "bonds_that_tie_it_to_the_surface_Å": {"Zn43": [2.05, 2.06, 2.06, 2.06, 2.06]}, "ligands'_bonds_to_metal_atoms_Å": ["tfac: O144–Zn36 2.05, O144–Zn38 2.07, O153–Zn43 1.96"], "rise_from_its_starting_place_Å": 0.18, "bader_charges_e": {"Zn43": 1.54, "O144": -1.26, "O153": -1.24, "sum over the ligands": -0.72}, "gap_eV": {"r²SCAN+rVV10": 3.21, "HSE06-D3(BJ)": 4.26}, "band_edges_from_the_vacuum_eV": {"r²SCAN+rVV10": {"highest_filled": -6.96, "lowest_empty": -3.75}, "HSE06-D3(BJ)": {"highest_filled": -7.52, "lowest_empty": -3.26}}, "dipole_e_Å": 0.68, "positions_Å": "Zn36 6.67 4.62 13.86; Zn38 6.67 7.84 13.87; Zn43 9.88 6.24 13.99; F87 9.87 6.24 11.94; F97 11.20 4.66 13.92; F100 11.20 7.83 13.90; F120 8.69 4.57 13.88; F123 8.68 7.92 13.87; O144 6.77 6.22 15.14; C145 6.69 6.19 16.43; C146 5.27 5.98 16.96; F147 4.36 6.68 16.21; F148 5.10 6.38 18.22; F149 4.92 4.69 16.88; C150 7.71 6.27 17.33; C151 9.12 6.33 17.06; C152 10.03 6.41 18.26; O153 9.65 6.30 15.94; H154 7.43 6.26 18.38; H155 9.74 7.24 18.90; H156 9.92 5.50 18.85; H157 11.06 6.52 17.94"}, {"state": "Htfac", "formula": "C₅H₅O₂F₃", "bonded_neighbours_Å": {"H1": "O11 1.02"}, "bader_charges_e": {"H1": 0.65, "O11": -1.19}}, {"state": "HF", "formula": "HF", "bonded_neighbours_Å": {"H1": "F2 0.92"}, "bader_charges_e": {"H1": 0.72, "F2": -0.72}}, {"state": "the surface without its Zn atom and 2 F", "formula": "Zn₄₇F₉₄", "other_starts_relaxed_by_dft_lie_higher_by_eV": [0.1, 0.11], "bonded_neighbours_Å": {"F86": "Zn15 1.92, Zn17 1.93", "F96": "Zn42 1.90, Zn22 1.92", "F99": "Zn24 1.90, Zn43 1.91", "F119": "Zn42 1.91, Zn36 1.92", "Zn43": "F128 1.88, F99 1.91, F90 1.99, F124 2.08, F102 2.10", "Zn36": "F131 1.91, F119 1.92, F121 1.96, F118 2.06, F120 2.14", "Zn38": "F128 1.93, F132 1.93, F131 1.95, F123 2.15, F122 2.17, F121 2.22", "Zn22": "F127 1.92, F96 1.92, F97 1.97, F94 2.00, F95 2.18"}, "gap_eV": {"r²SCAN+rVV10": 3.79, "HSE06-D3(BJ)": 5.56}, "dipole_e_Å": 0.13, "positions_Å": "Zn22 13.20 4.50 13.74; Zn36 6.74 4.86 13.82; Zn38 6.72 7.88 14.09; Zn43 10.00 9.27 13.84; F86 9.79 6.23 11.87; F96 11.29 4.52 13.95; F99 11.41 7.98 13.91; F119 8.34 4.06 14.52"}, {"state": "ZnF(tfac)", "formula": "ZnC₅H₄O₂F₄", "bonded_neighbours_Å": {"Zn1": "F2 1.75, O3 1.91, O12 1.91"}, "bader_charges_e": {"Zn1": 1.38, "F2": -0.72, "O3": -1.19, "O12": -1.21}, "homo_lumo_gap_eV": {"r²SCAN+rVV10": 3.7, "HSE06-D3(BJ)": 4.59}, "positions_Å": "Zn1 7.54 10.59 7.92; F2 6.30 11.64 7.26; O3 8.37 9.01 7.24; C4 9.26 8.40 7.91; C5 9.79 7.16 7.17; F6 8.78 6.31 6.92; F7 10.32 7.52 5.99; F8 10.72 6.50 7.86; C9 9.78 8.70 9.15; C10 9.38 9.82 9.92; C11 10.01 10.06 11.26; O12 8.50 10.66 9.57; H13 10.53 8.05 9.56; H14 9.23 10.16 12.01; H15 10.54 11.01 11.22; H16 10.70 9.27 11.54"}, {"state": "ZnF₂", "formula": "ZnF₂", "bonded_neighbours_Å": {"Zn1": "F3 1.71, F2 1.71"}, "bader_charges_e": {"Zn1": 1.36, "F3": -0.68}}, {"state": "the surface without its Zn atom and 2 F, with its other metal atoms free to change sites", "formula": "Zn₄₇F₉₄", "other_starts_relaxed_by_dft_lie_higher_by_eV": [0.11], "bonded_neighbours_Å": {"Zn38": "F122 1.93, F86 1.97, F96 2.01, F120 2.03, F131 2.03", "F86": "Zn38 1.97, Zn15 2.03, Zn17 2.03", "F96": "Zn42 1.98, Zn38 2.01, Zn22 2.12", "F120": "Zn24 2.03, Zn43 2.03, Zn38 2.03", "Zn43": "F122 1.93, F90 1.97, F101 2.01, F120 2.03, F123 2.03", "Zn42": "F82 1.96, F96 1.98, F115 2.00, F93 2.01, F131 2.02", "Zn24": "F128 1.94, F127 1.94, F120 2.03, F98 2.03, F99 2.14, F97 2.14", "Zn36": "F119 1.88, F130 1.91, F117 2.01, F118 2.07, F131 2.07"}, "gap_eV": {"r²SCAN+rVV10": 3.79, "HSE06-D3(BJ)": 5.55}, "dipole_e_Å": 0.3}]}, "run_times": ["r²SCAN+rVV10 relaxation in our DFT code, with the learned potential PET-MAD choosing the steps, 11 runs (141 to 157 atoms): 34 to 593 s each on 16 vCPUs (AMD EPYC, AMD EPYC 9755, Intel Xeon).", "r²SCAN+rVV10 single point in our DFT code, with a search for lower electronic states, 11 runs (141 to 157 atoms): 64 to 237 s each on 16 vCPUs (AMD EPYC, AMD EPYC 9755, Intel Xeon, Intel Xeon 6975P-C).", "search for low forms with the learned potential PET-MAD and D3(BJ), 4 runs (141 to 157 atoms): 2,457 to 4,785 s each on 16 vCPUs (AMD EPYC, Intel Xeon).", "search for low forms with the learned potential PET-MAD and D3(BJ), 2 runs (141 to 144 atoms): 1,988 to 2,667 s each on 32 vCPUs (AMD EPYC, Intel Xeon).", "rev-vdW-DF2 single point in our DFT code, with a search for lower electronic states, 4 runs (141 to 157 atoms): 45 to 184 s each on 16 vCPUs (AMD EPYC, AMD EPYC 9755).", "RPBE single point in our DFT code, with a search for lower electronic states, 4 runs (141 to 157 atoms): 33 to 129 s each on 16 vCPUs (AMD EPYC, AMD EPYC 9755).", "HSE06-D3(BJ) single point in our DFT code, with a search for lower electronic states, 2 runs (141 to 144 atoms): 16 to 18 s each on one H200.", "ωB97M-V single point in our DFT code, with a search for lower electronic states, 2 runs (141 to 144 atoms): 42 to 44 s each on one H200.", "HSE06-D3(BJ) single point in our DFT code, with a search for lower electronic states, 2 runs (141 to 157 atoms): 18 to 22 s each on one H100.", "ωB97M-V single point in our DFT code, with a search for lower electronic states, 2 runs (141 to 157 atoms): 42 to 53 s each on one H100.", "search for a molecule's low forms with the learned potential OrbMol-v2, 4 runs (2 to 16 atoms): 10 to 101 s each on 8 vCPUs (AMD EPYC).", "r²SCAN+rVV10 relaxation of a molecule in our DFT code, with the learned potential OrbMol-v2 choosing the steps, 4 runs (2 to 16 atoms): 12 to 47 s each on 16 vCPUs (AMD EPYC, Intel Xeon).", "r²SCAN+rVV10 single point of a molecule in our DFT code, with a search for lower electronic states, 2 runs (15 to 16 atoms): 29 to 43 s each on 16 vCPUs (AMD EPYC).", "rev-vdW-DF2 single point of a molecule in our DFT code, with a search for lower electronic states, 2 runs (15 to 16 atoms): 20 to 22 s each on 16 vCPUs (AMD EPYC).", "RPBE single point of a molecule in our DFT code, with a search for lower electronic states, 2 runs (15 to 16 atoms): 10 to 30 s each on 16 vCPUs (AMD EPYC).", "HSE06-D3(BJ) single point of a molecule in our DFT code, with a search for lower electronic states (15 atoms): 19 s on one H200.", "ωB97M-V single point of a molecule in our DFT code, with a search for lower electronic states (15 atoms): 22 s on one H200.", "r²SCAN+rVV10 single point of a molecule in our DFT code, with a search for lower electronic states, 2 runs (2 to 3 atoms): 30 to 32 s each on 8 vCPUs (AMD EPYC).", "rev-vdW-DF2 single point of a molecule in our DFT code, with a search for lower electronic states, 2 runs (2 to 3 atoms): 16 to 18 s each on 8 vCPUs (AMD EPYC).", "RPBE single point of a molecule in our DFT code, with a search for lower electronic states, 2 runs (2 to 3 atoms): 9 to 10 s each on 8 vCPUs (AMD EPYC).", "HSE06-D3(BJ) single point of a molecule in our DFT code, with a search for lower electronic states, 2 runs (2 to 3 atoms): 19 to 22 s each on 8 vCPUs (AMD EPYC).", "ωB97M-V single point of a molecule in our DFT code, with a search for lower electronic states, 2 runs (2 to 3 atoms): 60 to 66 s each on 8 vCPUs (AMD EPYC).", "HSE06-D3(BJ) single point of a molecule in our DFT code, with a search for lower electronic states (16 atoms): 107 s on 16 vCPUs (Intel Xeon).", "ωB97M-V single point of a molecule in our DFT code, with a search for lower electronic states (16 atoms): 149 s on 16 vCPUs (AMD EPYC).", "r²SCAN+rVV10 single point of the bulk crystal in our DFT code, with a search for lower electronic states (6 atoms): 3 s on 16 vCPUs (AMD EPYC).", "rev-vdW-DF2 single point of the bulk crystal in our DFT code, with a search for lower electronic states (6 atoms): 4 s on 16 vCPUs (AMD EPYC).", "RPBE single point of the bulk crystal in our DFT code, with a search for lower electronic states (6 atoms): 3 s on 16 vCPUs (AMD EPYC).", "HSE06-D3(BJ) single point of the bulk crystal in our DFT code, with a search for lower electronic states (6 atoms): 47 s on 16 vCPUs (AMD EPYC).", "ωB97M-V single point of the bulk crystal in our DFT code, with a search for lower electronic states (6 atoms): 15 s on one H200."]}